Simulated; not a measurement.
{"formula": "NaGaTe2", "space_group": "I4/mcm", "property": "effective masses", "method": {"name": "r²SCAN+rVV10 without spin–orbit coupling or phonons, as the bare bands' conductivity masses, averaged over each edge's carriers at 300 K", "program": "The DFT code and BoltzTraP2 26.3.1", "known_error": "In our tests against HSE06 with spin–orbit coupling, r²SCAN's mean masses were 8% off for the electrons of 12 semiconductors and 13% off for the holes of nine, which were mostly too light."}, "notes": ["A carrier's mass is the harmonic mean over directions.", "The distance to the next band is the least at one k-point, among the states within 0.1 eV of the edge.", "Spin–orbit coupling on its heavy atoms can change the masses markedly.", "Coordinates of k are in the reciprocal axes of the conventional cell."], "caution": "The crystal's structure or ground state is in some doubt; see the notes after the results.", "values": {"electron_mass_mₑ": 0.23, "electron_masses_by_direction_mₑ": {"in the ab plane": 0.24, "along c": 0.21}, "electron_density_of_states_mass_mₑ": 0.22, "effective_density_of_conduction_states_at_300_K_per_cm3": 2.7e+18, "conduction_bottom_at": "zone-boundary point k = (1, 0, 0)", "distance_to_the_next_conduction_band_eV": 2.7, "hole_mass_mₑ": 0.52, "hole_masses_by_direction_mₑ": {"in the ab plane": 0.42, "along c": 1.1}, "hole_density_of_states_mass_mₑ": 1.5, "effective_density_of_valence_states_at_300_K_per_cm3": 4.4e+19, "valence_top_at": "near k = (0.25, 0.25, 0)", "distance_to_the_next_valence_band_eV": 0.25}, "structure": {"cell": {"a": 8.152, "c": 6.812}, "sites": [["Na", "4a", 0, 0, 0.25], ["Ga", "4b", 0, 0.5, 0.25], ["Te", "8h", 0.1756, 0.6756, 0]], "relaxed_in": "r²SCAN+rVV10", "starting_structure": "a calculated one from the Alexandria database"}, "ground_state": {"method": "r²SCAN+rVV10", "program": "dft", "energy_above_hull_meV_per_atom": 0, "magnetic_order": "none"}, "notes_on_the_results": {"notes": ["The remaining notes are on the crystal's structure and ground state.", "The crystal's relaxation began in space group C2/c with 8 atoms in the primitive cell, and ended within 0.03 Å of the higher symmetry of space group I4/mcm.", "An estimate puts this formula's other structure higher. It rests on a stored DFT result in the DFT code's r²SCAN, shifted by a fit to the scale of the DFT code's r²SCAN+rVV10. Only the shift depends on a structure that a learned potential relaxed.", "In r²SCAN+rVV10, a gap as narrow as this crystal's is often half the real one, or less."]}, "run_times": {"this_property": ["r²SCAN+rVV10 single point with band energies, 6 runs (8 atoms, 96 k-points): from 11 s (bands at 60 k-points) to 23 s (bands at 320 k-points) on 16 vCPUs (Intel Xeon), summing to 1.7 min.", "BoltzTraP2, band interpolation and Boltzmann transport (8 atoms, 5 bands, 632 irreducible k-points): 28 s on 4 vCPUs (Intel Xeon).", "Together these used 29 vCPU-minutes."]}}